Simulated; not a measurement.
{"series": "A free film of tetragonal (P4₂/nmc) HfO2 with (101) faces, 6 layers of cations thick, in a 1×2 cell, at its crystal's own lattice, bare, doped with 1 × (a dopant's neutral group) in the cell", "what_changes": "the dopant", "about": "These values are gathered from the members' own records, and the series may have further members that aren't given here. A pair of members is compared in the methods that have both. The methods disagree on it if two put it in opposite orders, each by more than any stated margin, and it's otherwise too close to tell if one is within that margin. Signs are counted likewise. A percentage is null where the mean size is within the margin. Agreement between methods doesn't show that they're right.", "quantities": [{"quantity": "the segregation energy from the middle to the top layer, in eV for each atom of the first-named dopant", "methods_and_checks": ["Single points, in VASP unless another code is named, on r²SCAN+rVV10 structures that the learned potential PET-MAD searched, at 0 K with static nuclei. One-shot HSE06 is HSE06's energy and levels on r²SCAN+rVV10's orbitals, without self-consistency. Each member is in the lowest form that was found to keep its phase and its dopants' depth, and their sites in those needn't be alike. r²SCAN+rVV10's segregation energies, against 4 estimated from annealed surfaces (Y in ZrO2 and Al2O3, Ca in MgO and Mg in Al2O3): 143% off on average (our mark is 50%), and 3 are too large in size; 4 of 4 have the right sign. This missed our marks. Their trends across dopants, and the solution energies, are unchecked. A search with twice the effort, from another seed, found a lower form, by over 0.05 eV a cell, in 3 of 35 of the dopants' depths that keep their phase. The largest gain was 1.05 eV a cell, or 70% of their mean solution energy."], "members": [{"member": "2 Al for Hf and 1 O vacancy", "note": "Its record lists doubts.", "r²SCAN+rVV10": -0.521, "r²SCAN": -0.617, "PBEsol": -0.418, "LDA": -0.195, "one-shot HSE06": -0.683}, {"member": "2 La for Hf and 1 O vacancy", "note": "Its record lists doubts.", "r²SCAN+rVV10": -1.906, "r²SCAN": -1.881, "PBEsol": -1.659, "LDA": -1.656, "one-shot HSE06": -1.787}, {"member": "2 Y for Hf and 1 O vacancy", "note": "Its record lists doubts.", "r²SCAN+rVV10": -0.891, "r²SCAN": -0.846, "PBEsol": -0.751, "LDA": -0.788, "one-shot HSE06": -0.8}, {"member": "1 Si for Hf", "note": "Its record lists doubts.", "r²SCAN+rVV10": -0.263, "r²SCAN": -0.403, "PBEsol": -0.208, "LDA": 0.072, "one-shot HSE06": -0.466}], "agreement": {"margin": 0.03, "all methods": {"on_each_member's_sign": {"agree": 3, "disagree": 1}, "on_each_pair's_order": {"agree": 6, "disagree": 0}}, "r²SCAN against r²SCAN+rVV10": {"on_each_member's_sign": {"agree": 4, "disagree": 0}, "on_each_pair's_order": {"agree": 6, "disagree": 0}, "mean_difference": -0.0415, "mean_absolute_difference_as_percent_of_the_mean_size": 8.5, "mean_absolute_difference_in_changes_between_members_as_percent_of_their_mean_size": 12.8}, "PBEsol against r²SCAN+rVV10": {"on_each_member's_sign": {"agree": 4, "disagree": 0}, "on_each_pair's_order": {"agree": 6, "disagree": 0}, "mean_difference": 0.136, "mean_absolute_difference_as_percent_of_the_mean_size": 15.2, "mean_absolute_difference_in_changes_between_members_as_percent_of_their_mean_size": 11.6}, "LDA against r²SCAN+rVV10": {"on_each_member's_sign": {"agree": 3, "disagree": 1}, "on_each_pair's_order": {"agree": 6, "disagree": 0}, "mean_difference": 0.254, "mean_absolute_difference_as_percent_of_the_mean_size": 28.3, "mean_absolute_difference_in_changes_between_members_as_percent_of_their_mean_size": 14.6}, "one-shot HSE06 against r²SCAN+rVV10": {"on_each_member's_sign": {"agree": 4, "disagree": 0}, "on_each_pair's_order": {"agree": 6, "disagree": 0}, "mean_difference": -0.0388, "mean_absolute_difference_as_percent_of_the_mean_size": 16.1, "mean_absolute_difference_in_changes_between_members_as_percent_of_their_mean_size": 23.0}}}, {"quantity": "the segregation energy from the middle to the second layer, in eV for each atom of the first-named dopant", "methods_and_checks": ["Single points, in VASP unless another code is named, on r²SCAN+rVV10 structures that the learned potential PET-MAD searched, at 0 K with static nuclei. One-shot HSE06 is HSE06's energy and levels on r²SCAN+rVV10's orbitals, without self-consistency. Each member is in the lowest form that was found to keep its phase and its dopants' depth, and their sites in those needn't be alike. r²SCAN+rVV10's segregation energies, against 4 estimated from annealed surfaces (Y in ZrO2 and Al2O3, Ca in MgO and Mg in Al2O3): 143% off on average (our mark is 50%), and 3 are too large in size; 4 of 4 have the right sign. This missed our marks. Their trends across dopants, and the solution energies, are unchecked. A search with twice the effort, from another seed, found a lower form, by over 0.05 eV a cell, in 3 of 35 of the dopants' depths that keep their phase. The largest gain was 1.05 eV a cell, or 70% of their mean solution energy."], "members": [{"member": "2 Al for Hf and 1 O vacancy", "note": "Its record lists doubts.", "r²SCAN+rVV10": -0.567, "r²SCAN": -0.596, "PBEsol": -0.512, "LDA": -0.438, "one-shot HSE06": -0.598}, {"member": "2 La for Hf and 1 O vacancy", "note": "Its record lists doubts.", "r²SCAN+rVV10": -0.643, "r²SCAN": -0.628, "PBEsol": -0.601, "LDA": -0.603, "one-shot HSE06": -0.592}, {"member": "2 Y for Hf and 1 O vacancy", "note": "Its record lists doubts.", "r²SCAN+rVV10": -0.583, "r²SCAN": -0.555, "PBEsol": -0.53, "LDA": -0.576, "one-shot HSE06": -0.53}, {"member": "1 Si for Hf", "note": "Its record lists doubts.", "r²SCAN+rVV10": -0.242, "r²SCAN": -0.258, "PBEsol": -0.227, "LDA": -0.259, "one-shot HSE06": -0.312}], "agreement": {"margin": 0.03, "all methods": {"on_each_member's_sign": {"agree": 4, "disagree": 0}, "on_each_pair's_order": {"agree": 3, "disagree": 1, "too_close_to_tell": 2}}, "r²SCAN against r²SCAN+rVV10": {"on_each_member's_sign": {"agree": 4, "disagree": 0}, "on_each_pair's_order": {"agree": 5, "disagree": 0, "too_close_to_tell": 1}, "mean_difference": -0.0005, "mean_absolute_difference_as_percent_of_the_mean_size": 4.3, "mean_absolute_difference_in_changes_between_members_as_percent_of_their_mean_size": 16.6}, "PBEsol against r²SCAN+rVV10": {"on_each_member's_sign": {"agree": 4, "disagree": 0}, "on_each_pair's_order": {"agree": 5, "disagree": 0, "too_close_to_tell": 1}, "mean_difference": 0.0412, "mean_absolute_difference_as_percent_of_the_mean_size": 8.1, "mean_absolute_difference_in_changes_between_members_as_percent_of_their_mean_size": 10.7}, "LDA against r²SCAN+rVV10": {"on_each_member's_sign": {"agree": 4, "disagree": 0}, "on_each_pair's_order": {"agree": 4, "disagree": 0, "too_close_to_tell": 2}, "mean_difference": 0.0397, "mean_absolute_difference_as_percent_of_the_mean_size": 9.5, "mean_absolute_difference_in_changes_between_members_as_percent_of_their_mean_size": 38.6}, "one-shot HSE06 against r²SCAN+rVV10": {"on_each_member's_sign": {"agree": 4, "disagree": 0}, "on_each_pair's_order": {"agree": 4, "disagree": 0, "too_close_to_tell": 2}, "mean_difference": 0.00075, "mean_absolute_difference_as_percent_of_the_mean_size": 10.1, "mean_absolute_difference_in_changes_between_members_as_percent_of_their_mean_size": 37.0}}}, {"quantity": "the segregation energy from the second to the top layer, in eV for each atom of the first-named dopant", "methods_and_checks": ["Single points, in VASP unless another code is named, on r²SCAN+rVV10 structures that the learned potential PET-MAD searched, at 0 K with static nuclei. One-shot HSE06 is HSE06's energy and levels on r²SCAN+rVV10's orbitals, without self-consistency. Each member is in the lowest form that was found to keep its phase and its dopants' depth, and their sites in those needn't be alike. r²SCAN+rVV10's segregation energies, against 4 estimated from annealed surfaces (Y in ZrO2 and Al2O3, Ca in MgO and Mg in Al2O3): 143% off on average (our mark is 50%), and 3 are too large in size; 4 of 4 have the right sign. This missed our marks. Their trends across dopants, and the solution energies, are unchecked. A search with twice the effort, from another seed, found a lower form, by over 0.05 eV a cell, in 3 of 35 of the dopants' depths that keep their phase. The largest gain was 1.05 eV a cell, or 70% of their mean solution energy."], "members": [{"member": "2 Al for Hf and 1 O vacancy", "note": "Its record lists doubts.", "r²SCAN+rVV10": 0.046, "r²SCAN": -0.021, "PBEsol": 0.094, "LDA": 0.243, "one-shot HSE06": -0.085}, {"member": "2 La for Hf and 1 O vacancy", "note": "Its record lists doubts.", "r²SCAN+rVV10": -1.263, "r²SCAN": -1.253, "PBEsol": -1.058, "LDA": -1.053, "one-shot HSE06": -1.194}, {"member": "2 Y for Hf and 1 O vacancy", "note": "Its record lists doubts.", "r²SCAN+rVV10": -0.308, "r²SCAN": -0.291, "PBEsol": -0.222, "LDA": -0.211, "one-shot HSE06": -0.271}, {"member": "1 Si for Hf", "note": "Its record lists doubts.", "r²SCAN+rVV10": -0.021, "r²SCAN": -0.145, "PBEsol": 0.019, "LDA": 0.332, "one-shot HSE06": -0.154}], "agreement": {"margin": 0.03, "all methods": {"on_each_member's_sign": {"agree": 2, "disagree": 2}, "on_each_pair's_order": {"agree": 5, "disagree": 1}}, "r²SCAN against r²SCAN+rVV10": {"on_each_member's_sign": {"agree": 2, "disagree": 0, "too_close_to_tell": 2}, "on_each_pair's_order": {"agree": 6, "disagree": 0}, "mean_difference": -0.041, "mean_absolute_difference_as_percent_of_the_mean_size": 13.3, "mean_absolute_difference_in_changes_between_members_as_percent_of_their_mean_size": 11.9}, "PBEsol against r²SCAN+rVV10": {"on_each_member's_sign": {"agree": 3, "disagree": 0, "too_close_to_tell": 1}, "on_each_pair's_order": {"agree": 6, "disagree": 0}, "mean_difference": 0.0947, "mean_absolute_difference_as_percent_of_the_mean_size": 23.1, "mean_absolute_difference_in_changes_between_members_as_percent_of_their_mean_size": 12.6}, "LDA against r²SCAN+rVV10": {"on_each_member's_sign": {"agree": 3, "disagree": 0, "too_close_to_tell": 1}, "on_each_pair's_order": {"agree": 5, "disagree": 1}, "mean_difference": 0.214, "mean_absolute_difference_as_percent_of_the_mean_size": 52.3, "mean_absolute_difference_in_changes_between_members_as_percent_of_their_mean_size": 18.5}, "one-shot HSE06 against r²SCAN+rVV10": {"on_each_member's_sign": {"agree": 2, "disagree": 1, "too_close_to_tell": 1}, "on_each_pair's_order": {"agree": 6, "disagree": 0}, "mean_difference": -0.0395, "mean_absolute_difference_as_percent_of_the_mean_size": 22.6, "mean_absolute_difference_in_changes_between_members_as_percent_of_their_mean_size": 18.4}}}, {"quantity": "the solution energy in the middle, against the dopants' and the host's own compounds, in eV for each atom of the first-named dopant", "methods_and_checks": ["Single points, in VASP unless another code is named, on r²SCAN+rVV10 structures that the learned potential PET-MAD searched, at 0 K with static nuclei. One-shot HSE06 is HSE06's energy and levels on r²SCAN+rVV10's orbitals, without self-consistency. Each member is in the lowest form that was found to keep its phase and its dopants' depth, and their sites in those needn't be alike. r²SCAN+rVV10's segregation energies, against 4 estimated from annealed surfaces (Y in ZrO2 and Al2O3, Ca in MgO and Mg in Al2O3): 143% off on average (our mark is 50%), and 3 are too large in size; 4 of 4 have the right sign. This missed our marks. Their trends across dopants, and the solution energies, are unchecked. A search with twice the effort, from another seed, found a lower form, by over 0.05 eV a cell, in 3 of 35 of the dopants' depths that keep their phase. The largest gain was 1.05 eV a cell, or 70% of their mean solution energy."], "members": [{"member": "2 Al for Hf and 1 O vacancy", "note": "Its record lists doubts.", "r²SCAN+rVV10": 0.907, "r²SCAN": 0.816, "PBEsol": 0.775, "LDA": 0.884, "one-shot HSE06": 0.754}, {"member": "2 La for Hf and 1 O vacancy", "note": "Its record lists doubts.", "r²SCAN+rVV10": 0.21, "r²SCAN": 0.114, "PBEsol": 0.03, "LDA": 0.099, "one-shot HSE06": -0.02}, {"member": "2 Y for Hf and 1 O vacancy", "note": "Its record lists doubts.", "r²SCAN+rVV10": -0.173, "r²SCAN": -0.269, "PBEsol": -0.225, "LDA": -0.065, "one-shot HSE06": -0.315}, {"member": "1 Si for Hf", "note": "Its record lists doubts.", "r²SCAN+rVV10": 0.774, "r²SCAN": 0.79, "PBEsol": 0.729, "LDA": 0.848, "one-shot HSE06": 0.91}], "agreement": {"margin": 0.03, "all methods": {"on_each_member's_sign": {"agree": 3, "disagree": 0, "too_close_to_tell": 1}, "on_each_pair's_order": {"agree": 5, "disagree": 1}}, "r²SCAN against r²SCAN+rVV10": {"on_each_member's_sign": {"agree": 4, "disagree": 0}, "on_each_pair's_order": {"agree": 5, "disagree": 0, "too_close_to_tell": 1}, "mean_difference": -0.0668, "mean_absolute_difference_as_percent_of_the_mean_size": 14.5, "mean_absolute_difference_in_changes_between_members_as_percent_of_their_mean_size": 9.0}, "PBEsol against r²SCAN+rVV10": {"on_each_member's_sign": {"agree": 3, "disagree": 0, "too_close_to_tell": 1}, "on_each_pair's_order": {"agree": 6, "disagree": 0}, "mean_difference": -0.102, "mean_absolute_difference_as_percent_of_the_mean_size": 19.8, "mean_absolute_difference_in_changes_between_members_as_percent_of_their_mean_size": 12.7}, "LDA against r²SCAN+rVV10": {"on_each_member's_sign": {"agree": 4, "disagree": 0}, "on_each_pair's_order": {"agree": 6, "disagree": 0}, "mean_difference": 0.012, "mean_absolute_difference_as_percent_of_the_mean_size": 15.3, "mean_absolute_difference_in_changes_between_members_as_percent_of_their_mean_size": 19.8}, "one-shot HSE06 against r²SCAN+rVV10": {"on_each_member's_sign": {"agree": 3, "disagree": 0, "too_close_to_tell": 1}, "on_each_pair's_order": {"agree": 5, "disagree": 1}, "mean_difference": -0.0973, "mean_absolute_difference_as_percent_of_the_mean_size": 32.0, "mean_absolute_difference_in_changes_between_members_as_percent_of_their_mean_size": 29.2}}}, {"quantity": "the solution energy in the top layer, against the dopants' and the host's own compounds, in eV for each atom of the first-named dopant", "methods_and_checks": ["Single points, in VASP unless another code is named, on r²SCAN+rVV10 structures that the learned potential PET-MAD searched, at 0 K with static nuclei. One-shot HSE06 is HSE06's energy and levels on r²SCAN+rVV10's orbitals, without self-consistency. Each member is in the lowest form that was found to keep its phase and its dopants' depth, and their sites in those needn't be alike. r²SCAN+rVV10's segregation energies, against 4 estimated from annealed surfaces (Y in ZrO2 and Al2O3, Ca in MgO and Mg in Al2O3): 143% off on average (our mark is 50%), and 3 are too large in size; 4 of 4 have the right sign. This missed our marks. Their trends across dopants, and the solution energies, are unchecked. A search with twice the effort, from another seed, found a lower form, by over 0.05 eV a cell, in 3 of 35 of the dopants' depths that keep their phase. The largest gain was 1.05 eV a cell, or 70% of their mean solution energy."], "members": [{"member": "2 Al for Hf and 1 O vacancy", "note": "Its record lists doubts.", "r²SCAN+rVV10": 0.387, "r²SCAN": 0.199, "PBEsol": 0.356, "LDA": 0.689, "one-shot HSE06": 0.071}, {"member": "2 La for Hf and 1 O vacancy", "note": "Its record lists doubts.", "r²SCAN+rVV10": -1.696, "r²SCAN": -1.767, "PBEsol": -1.629, "LDA": -1.557, "one-shot HSE06": -1.806}, {"member": "2 Y for Hf and 1 O vacancy", "note": "Its record lists doubts.", "r²SCAN+rVV10": -1.064, "r²SCAN": -1.115, "PBEsol": -0.976, "LDA": -0.853, "one-shot HSE06": -1.116}, {"member": "1 Si for Hf", "note": "Its record lists doubts.", "r²SCAN+rVV10": 0.512, "r²SCAN": 0.387, "PBEsol": 0.521, "LDA": 0.92, "one-shot HSE06": 0.444}], "agreement": {"margin": 0.03, "all methods": {"on_each_member's_sign": {"agree": 4, "disagree": 0}, "on_each_pair's_order": {"agree": 6, "disagree": 0}}, "r²SCAN against r²SCAN+rVV10": {"on_each_member's_sign": {"agree": 4, "disagree": 0}, "on_each_pair's_order": {"agree": 6, "disagree": 0}, "mean_difference": -0.109, "mean_absolute_difference_as_percent_of_the_mean_size": 11.9, "mean_absolute_difference_in_changes_between_members_as_percent_of_their_mean_size": 5.8}, "PBEsol against r²SCAN+rVV10": {"on_each_member's_sign": {"agree": 4, "disagree": 0}, "on_each_pair's_order": {"agree": 6, "disagree": 0}, "mean_difference": 0.0333, "mean_absolute_difference_as_percent_of_the_mean_size": 5.3, "mean_absolute_difference_in_changes_between_members_as_percent_of_their_mean_size": 5.1}, "LDA against r²SCAN+rVV10": {"on_each_member's_sign": {"agree": 4, "disagree": 0}, "on_each_pair's_order": {"agree": 6, "disagree": 0}, "mean_difference": 0.265, "mean_absolute_difference_as_percent_of_the_mean_size": 29.0, "mean_absolute_difference_in_changes_between_members_as_percent_of_their_mean_size": 11.1}, "one-shot HSE06 against r²SCAN+rVV10": {"on_each_member's_sign": {"agree": 4, "disagree": 0}, "on_each_pair's_order": {"agree": 6, "disagree": 0}, "mean_difference": -0.137, "mean_absolute_difference_as_percent_of_the_mean_size": 14.9, "mean_absolute_difference_in_changes_between_members_as_percent_of_their_mean_size": 10.3}}}, {"quantity": "the change in the top's vacuum level over the bottom's, with the dopants in the top layer, in eV", "methods_and_checks": ["Single points, in VASP unless another code is named, on r²SCAN+rVV10 structures that the learned potential PET-MAD searched, at 0 K with static nuclei. One-shot HSE06 is HSE06's energy and levels on r²SCAN+rVV10's orbitals, without self-consistency. Each member is in the lowest form that was found to keep its phase and its dopants' depth, and their sites in those needn't be alike. It hasn't been checked against measurements. A search with twice the effort, from another seed, found a lower form, by over 0.05 eV a cell, in 3 of 35 of the dopants' depths that keep their phase. The largest gain was 1.05 eV a cell, or 70% of their mean solution energy. A doped film often has several nearly tied forms, and which is lowest can change the vacuum's step by 1 eV, or as much as its whole size."], "members": [{"member": "2 Al for Hf and 1 O vacancy", "note": "Its record lists doubts.", "r²SCAN+rVV10": -0.14, "r²SCAN": -0.14, "PBEsol": -0.12, "LDA": -0.13}, {"member": "2 La for Hf and 1 O vacancy", "note": "Its record lists doubts.", "r²SCAN+rVV10": -0.62, "r²SCAN": -0.62, "PBEsol": -0.59, "LDA": -0.6}, {"member": "2 Y for Hf and 1 O vacancy", "note": "Its record lists doubts.", "r²SCAN+rVV10": -0.15, "r²SCAN": -0.15, "PBEsol": -0.15, "LDA": -0.15}, {"member": "1 Si for Hf", "note": "Its record lists doubts.", "r²SCAN+rVV10": 0.62, "r²SCAN": 0.62, "PBEsol": 0.56, "LDA": 0.56}], "agreement": {"margin": 0.05, "all methods": {"on_each_member's_sign": {"agree": 4, "disagree": 0}, "on_each_pair's_order": {"agree": 5, "disagree": 0, "too_close_to_tell": 1}}, "r²SCAN against r²SCAN+rVV10": {"on_each_member's_sign": {"agree": 4, "disagree": 0}, "on_each_pair's_order": {"agree": 5, "disagree": 0, "too_close_to_tell": 1}, "mean_difference": 0.0, "mean_absolute_difference_as_percent_of_the_mean_size": 0.0, "mean_absolute_difference_in_changes_between_members_as_percent_of_their_mean_size": 0.0}, "PBEsol against r²SCAN+rVV10": {"on_each_member's_sign": {"agree": 4, "disagree": 0}, "on_each_pair's_order": {"agree": 5, "disagree": 0, "too_close_to_tell": 1}, "mean_difference": -0.0025, "mean_absolute_difference_as_percent_of_the_mean_size": 7.2, "mean_absolute_difference_in_changes_between_members_as_percent_of_their_mean_size": 7.8}, "LDA against r²SCAN+rVV10": {"on_each_member's_sign": {"agree": 4, "disagree": 0}, "on_each_pair's_order": {"agree": 5, "disagree": 0, "too_close_to_tell": 1}, "mean_difference": -0.0075, "mean_absolute_difference_as_percent_of_the_mean_size": 5.9, "mean_absolute_difference_in_changes_between_members_as_percent_of_their_mean_size": 6.7}}}]}